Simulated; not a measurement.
{"material": "an amorphous solid of 20.0% Ge, 8.0% Se, 72.0% Te by atoms", "nominal_atomic_percent": {"Ge": 20.0, "Se": 8.0, "Te": 72.0}, "how_its_cells_were_made": "A learned potential (a NEP) cooled 6 melts of about 100 atoms (starting temperature 1200 K) at 0.7 K/ps, under 0.3 GPa, and another, PET-MAD, annealed them. VASP, in r²SCAN+rVV10 without spin, then relaxed each glass's atoms and volume at 0 K. The melts were cooled under a load, which was chosen to bring six trial glasses near their measured densities. So fast a quench leaves more disorder than a real glass has, and the composition may really crystallise or unmix.", "cell": "Number 5 of 6. One cell's values scatter about the glass's.", "atoms_in_the_cell": {"Ge": 20, "Se": 8, "Te": 72}, "structure": {"method": "A learned potential's quench, last relaxed in r²SCAN+rVV10 by our DFT code.", "cubic_cell_side_angstrom": 15.218, "positions_angstrom": {"Ge": [[4.29, 7.09, 11.12], [2.23, 4.21, 12.39], [4.84, 0.76, 5.51], [8.24, 13.11, 10.14], [2.62, 3.56, 4.68], [6.92, 9.49, 10.61], [8.54, 13.0, 14.07], [6.33, 12.68, 1.47], [14.74, 3.91, 0.0], [14.32, 6.01, 1.41], [5.86, 3.33, 7.15], [10.08, 1.05, 10.4], [4.84, 12.14, 12.66], [0.96, 9.31, 10.7], [0.28, 0.68, 10.43], [2.22, 0.44, 11.99], [1.75, 12.66, 9.63], [8.55, 4.26, 9.96], [9.2, 8.44, 10.71], [5.01, 12.3, 4.53]], "Se": [[0.37, 2.74, 9.17], [0.19, 11.58, 11.02], [9.24, 11.91, 12.02], [0.58, 14.41, 8.55], [7.0, 1.39, 6.31], [5.74, 7.79, 9.38], [9.66, 2.62, 8.58], [3.66, 2.32, 11.98]], "Te": [[3.42, 5.41, 14.42], [6.11, 14.04, 14.31], [7.65, 0.24, 11.08], [6.38, 2.74, 15.0], [1.29, 7.64, 4.05], [11.29, 2.47, 12.2], [2.08, 14.78, 14.48], [1.57, 5.25, 2.43], [12.82, 12.44, 5.36], [12.62, 2.48, 0.55], [4.27, 1.28, 3.0], [14.93, 3.67, 12.62], [13.0, 13.42, 1.25], [1.7, 2.6, 0.81], [3.16, 9.21, 12.18], [9.68, 6.45, 9.08], [6.37, 9.47, 13.18], [3.69, 13.77, 6.21], [11.55, 9.09, 14.26], [2.57, 12.06, 14.14], [12.16, 8.86, 7.88], [9.87, 7.85, 2.07], [8.78, 3.7, 12.48], [9.47, 10.57, 5.24], [11.24, 10.01, 10.17], [14.18, 7.77, 11.45], [7.73, 6.22, 1.32], [5.66, 5.66, 12.86], [2.05, 9.05, 1.49], [1.27, 5.46, 6.26], [12.69, 0.71, 6.99], [2.42, 5.57, 10.17], [13.54, 7.97, 4.43], [10.32, 7.95, 4.87], [0.53, 7.57, 14.83], [0.65, 0.46, 2.42], [7.14, 13.62, 3.81], [3.89, 11.97, 2.18], [11.68, 14.27, 9.8], [11.67, 6.29, 13.67], [3.43, 2.31, 7.13], [8.44, 11.21, 0.77], [7.03, 9.28, 3.56], [11.02, 12.06, 3.22], [1.06, 8.93, 8.11], [13.07, 2.9, 8.6], [10.1, 15.06, 14.5], [9.56, 13.43, 7.97], [0.72, 1.63, 4.94], [6.26, 11.65, 9.33], [14.98, 11.42, 1.76], [3.77, 6.59, 6.93], [5.78, 5.39, 5.49], [3.81, 13.99, 10.73], [13.35, 5.12, 4.46], [13.51, 0.1, 11.94], [9.99, 1.23, 4.21], [5.33, 9.94, 5.58], [2.97, 10.97, 8.06], [8.55, 1.31, 1.0], [12.1, 12.25, 14.11], [5.95, 3.44, 2.4], [6.01, 3.92, 9.64], [13.9, 6.81, 8.94], [14.23, 10.04, 14.24], [12.75, 1.61, 4.32], [11.15, 4.72, 6.08], [9.28, 3.95, 4.21], [0.06, 12.94, 4.18], [11.2, 4.85, 0.9], [8.77, 7.79, 13.28], [5.47, 7.84, 1.57]]}}, "density": {"method": "The volume that VASP's r²SCAN+rVV10 gave after the learned potential's quench.", "known_error": "It was about 4% under the measured density in 32 chalcogenide glasses and films.", "g_per_cm3": 5.31}, "thermal_conductivity": {"method": "Calculated by the harmonic theory of Allen and Feldman, in r²SCAN+rVV10 without spin, by our plane-wave PAW DFT code. That relaxed the cell's atoms again at its volume, to 0.003 eV/Å, and found its force constants by perturbation theory, at 300 eV and Γ. They were interpolated to 4×4×4 wavevectors, with the long-ranged forces of the Born charges. A mode's diffusivity sums its couplings to the others by the heat flux, and we gave that sum's delta function a Gaussian's standard deviation of 0.28 meV, which is four spacings of the lower half of the modes. The modes have Bose–Einstein statistics, and the structure is frozen at every temperature. Anharmonicity, the long free paths of sound waves, any electrons' heat and a film's interfaces are left out.", "known_error": "It usually reads low, and it failed its check on changes. For about 35 chalcogenide glasses and films at room temperature, it gave a median of about 0.75 of the measured value, and 0.6 to 1.15 for eight in ten. Most bulk selenides read about 0.7, as did Ge₂Sb₂Te₅, the best-measured film, while one laboratory's films and two Te-rich glasses mostly read high. It followed the changes among bulk Ge–Ga–Se glasses, but among like tellurides it did worse than assuming none. Other temperatures are unchecked, and many such glasses soften or crystallise below 600 K.", "at_300_k_w_per_m_k": 0.119, "along_x_y_and_z_at_300_k_w_per_m_k": [0.13, 0.133, 0.0934], "by_temperature_w_per_m_k": {"100 K": 0.112, "150 K": 0.116, "200 K": 0.118, "250 K": 0.118, "300 K": 0.119, "400 K": 0.119, "500 K": 0.12, "600 K": 0.12}}, "dielectric_response": {"method": "Perturbation theory in r²SCAN+rVV10 by our DFT code, on one shifted k-point, with the ions' part from the harmonic modes at Γ. One soft mode can dominate that part in a cell.", "known_error": "These weren't checked against measurements, and defect levels in a quenched cell's gap can inflate them. In 99 chalcogenide cells the electronic constant was a median 6% above that of a method in VASP, and the static one 9%. In this cell, the program warned that the k-points may be too few for this response.", "electronic_dielectric_constant": 14.9, "static_dielectric_constant": 25.3, "mean_born_charges_e": {"Ge": 2.18, "Se": -1.81, "Te": -0.41}}, "run_times": ["r²SCAN+rVV10 relaxation, perturbation theory with a field and Allen–Feldman sums in our DFT code (100 atoms): 4,081 s on 16 vCPUs (AMD EPYC)."]}